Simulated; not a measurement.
{"formula": "NaSi3BO8", "space_group": "P-1", "property": "the elastic constants, and the bulk, shear and Young's moduli", "method": {"name": "small strains, starting from the crystal as relaxed in MS2", "program": "VASP 6.6.1", "run_in": "MS2", "as_run": ["VASP strained the relaxed crystal, in MS2."], "by_quantity": ["bulk modulus: MS2, Hill's mean"], "in_general": "The cell is strained slightly along each independent direction, its atoms are relaxed, and the elastic constants are read from the stresses, in the ground state's own method and magnetic order. The moduli are Hill's means for a dense polycrystal at 0 K. They say how a perfect crystal gives at first, and nothing of when it yields or breaks. Our DFT code, VASP or ABINIT gives the forces and stresses, and our own scripts fit the constants to them. Outside our DFT code they also relax the atoms, and they correct VASP's stress for its cutoff."}, "notes": ["VASP strained the relaxed crystal, in MS2."], "values": {"bulk_modulus_in_GPa": 75, "shear_modulus_in_GPa": 50, "Young's_modulus_in_GPa": 123}, "structure": {"cell": {"a": 6.81, "b": 7.179, "c": 7.437, "alpha": 115.17, "beta": 100.76, "gamma": 106.93}, "sites": [["Na", "2i", 0.1313, 0.2643, 0.2492], ["Si", "2i", 0.2094, 0.8163, 0.1977], ["Si", "2i", 0.3206, 0.8044, 0.6017], ["Si", "2i", 0.3551, 0.5491, 0.8214], ["B", "2i", 0.2219, 0.174, 0.8522], ["O", "2i", 0.0036, 0.1421, 0.8722], ["O", "2i", 0.2025, 0.7062, 0.3491], ["O", "2i", 0.2127, 0.9437, 0.7497], ["O", "2i", 0.2348, 0.6519, 0.9831], ["O", "2i", 0.2721, 0.2812, 0.7302], ["O", "2i", 0.2758, 0.5722, 0.6112], ["O", "2i", 0.3813, 0.3097, 0.0734], ["O", "2i", 0.4167, 0.0627, 0.3281]], "relaxed_in": "MS2", "starting_structure": "a measured one from the Crystallography Open Database"}, "notes_on_the_results": {"notes": ["Elastic constants in GPa (atoms relaxed under strains of about 1%, x along a and y in the plane of a and b): C₁₁ = 226, C₁₂ = 12.2, C₁₃ = 51.0, C₂₂ = 170, C₂₃ = 43.1, C₃₃ = 118, C₄₄ = 59.8, C₅₅ = 40.2, C₆₆ = 38.5, C₁₄ = 0.8, C₁₅ = 13.5, C₁₆ = 7.3, C₂₄ = −32.9, C₂₅ = 6.1, C₂₆ = −12.0, C₃₄ = −21.7, C₃₅ = 5.6, C₃₆ = 6.9, C₄₅ = −0.2, C₄₆ = 7.2, C₅₆ = −3.3.", "A polycrystal, by Hill's mean: bulk modulus 74.9 GPa, shear modulus 50.1 GPa, Young's modulus 123 GPa, Poisson's ratio 0.23."]}, "run_times": {"this_calculation": ["The learned potential PET-OMat, finite-difference Hessian to precondition DFT's relaxation, 13 runs (26 atoms): 12 to 19 s each on 4 vCPUs, summing to 3.2 min.", "VASP, MS2 relaxation in a fixed cell for the elastic constants, 13 runs (26 atoms, 64 k-points): from 14 min (5 steps) to 46 min (9 steps) on 16 vCPUs, summing to 6.5 h.", "Together these used 105 vCPU-hours."]}}